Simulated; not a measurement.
{"formula": "Sc3Co2ZnIn3", "space_group": "P-6", "property": "electric field gradients and quadrupole couplings", "method": {"name": "r²SCAN", "program": "dft", "known_error": "In our tests on 74 crystals, none a known magnet or with a U, 83 quadrupole couplings lay typically 10% from the measured ones, but small ones can be far off, and in four salts with nearly degenerate d orbitals Fe's Mössbauer splittings were mostly 1.6 to 3 times too large."}, "notes": ["The gradients are for atoms at rest. Vzz is the tensor's principal value of largest size. A coupling is the size of eQVzz/h, for the isotope's tabulated quadrupole moment Q (Stone, IAEA, INDC(NDS)-0833, 2021). A site's number counts its element's sites in the structure's order.", "Spin–orbit coupling is left out, which can move the gradients at and beside In. In our tests it moved some heavy elements' by next to nothing, and Bi's in Bi₂Se₃ by over half.", "At Sc, Co1, Co2 and Zn, a coarser mesh of k-points may change the gradient by up to a quarter, or by 0.04 × 10²¹ V/m² where it is small.", "The gradients are those of the magnetic state, whose order, uneven filling of the orbitals or slight distortion can give a site a gradient or an asymmetry that the structure's symmetry forbids. Where it makes a site's atoms differ, the largest is given. An NQR line leaves out the hyperfine field of that order, which would split it.", "The remaining notes are on the crystal's structure and ground state.", "r²SCAN puts the magnetic metals Cr, Fe and Co too low in energy beside many of their compounds, so one that has been made can seem unstable, most of all where that element is among its competing phases.", "r²SCAN can give a metal moments that are too large, or that the real one lacks, and can choose the wrong order."], "caution": "The crystal's structure or ground state is in some doubt; see the notes after the results.", "values": {"sites": {"Sc": {"Vzz_1e21_V_per_m2": 1.34, "asymmetry": 0.24, "isotope": "45Sc", "quadrupole_coupling_size_MHz": 7.15, "highest_NQR_line_MHz": 1.52}, "Co1": {"Vzz_1e21_V_per_m2": 8.23, "asymmetry": 0.0, "isotope": "59Co", "quadrupole_coupling_size_MHz": 83.6, "highest_NQR_line_MHz": 17.9}, "Co2": {"Vzz_1e21_V_per_m2": 7.97, "asymmetry": 0.0, "isotope": "59Co", "quadrupole_coupling_size_MHz": 80.9, "highest_NQR_line_MHz": 17.3}, "Zn": {"Vzz_1e21_V_per_m2": 5.06, "asymmetry": 0.0, "isotope": "67Zn", "quadrupole_coupling_size_MHz": 14.9, "highest_NQR_line_MHz": 4.48}, "In": {"Vzz_1e21_V_per_m2": 5.94, "asymmetry": 0.76, "Vzz_axis": "along c", "isotope": "115In", "quadrupole_coupling_size_MHz": 111, "highest_NQR_line_MHz": 17.6}}}, "structure": {"cell": {"a": 7.516, "c": 3.359}, "sites": [["Sc", "3j", 0.0341, 0.4098, 0], ["Co", "1a", 0, 0, 0], ["Co", "1d", "1/3", "2/3", 0.5], ["Zn", "1f", "2/3", "1/3", 0.5], ["In", "3k", 0.2753, 0.2654, 0.5]], "relaxed_in": "r²SCAN", "starting_structure": "a calculated one, made by putting other elements into a structure from the Materials Project or the Crystallography Open Database and relaxing it with the learned potential PET-OMat"}, "ground_state": {"method": "r²SCAN", "program": "dft", "energy_above_hull_meV_per_atom": 37, "magnetic_order": "ferrimagnetic", "kind_of_order_is_decided_in_this_method": false}, "notes_on_the_results": {"notes": ["By Löwdin's projections, In's p orbital along the axis of Vzz holds 0.82 electrons, and the two across it 0.97 each on average. These counts move charge from anions to cations, so they compare only between sites with like neighbours, and to about 0.03 electron. In our tests an imbalance of under 0.2 electron followed the gradient poorly.", "The remaining notes are on the crystal's structure and ground state.", "The magnetic order is undecided, since the lowest states are too close to rank with confidence."]}, "run_times": {"this_property": ["r²SCAN single point with electric field gradients, 2 runs (9 atoms, spin-polarised): 82 s (1,425 k-points) and 2.0 min (2,904 k-points) on 16 vCPUs (AMD EPYC).", "r²SCAN single point (9 atoms, 720 k-points, spin-polarised): 55 s on 16 vCPUs (AMD EPYC).", "Together these used 69 vCPU-minutes."]}}